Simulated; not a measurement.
{"material": "amorphous Hf₈₅Ti₁₅ oxide", "family": "amorphous high-κ oxides", "design": {"base": "Hf", "second": "Ti", "second_percent": 15, "third": null, "third_percent": 0, "fourth": null, "fourth_percent": 0, "nitrogen": 0}, "nominal_atomic_percent": {"Hf": 28.33, "O": 66.67, "Ti": 5.0}, "method": "One cell of this glass, which learned potentials quenched from the melt and DFT then relaxed. One cell's values scatter about the glass's. Springs kept the hot anions from pairing. So fast a quench leaves more disorder than a real glass has, and the composition may really crystallise or unmix. VASP then calculated the cells in r²SCAN+rVV10 at one k-point, without spin. A cell counts as relaxed if no force is over 0.15 eV/Å. A learned potential proposes how the ions follow a strain or a field, and directions in which it slides are pinned. That can leave one cell's modulus a fifth too high. The moduli are Voigt's averages, an upper bound. Neighbours are counted within 1.32 times the cation's usual distance to its three nearest anions, and their means are over the cations. The mean bond length averages each kind of bond's median. The formation energy is from the elements' crystals and molecules, whose runs had their own cutoff and k-meshes, with no correction. The electrons' responses are plain r²SCAN's. The spectrum is of independent electrons on a finer mesh, with the empty bands raised by HSE06's shift. Tauc's line is fitted where α is 30,000 to 200,000 per cm, and no gap is given where it ends well below the cells' lowest transitions. The index is at 633 nm, from ε∞ in a finite field, with that spectrum's dispersion.", "check_against_measurements": {"summary": "Against measurements on dense films and bulk glasses of oxides and oxynitrides, this method's mean error, and its root-mean-square error in a change, were: density 1% low and 5% (45 cases); Young's modulus 18% low and 21% (29 cases); index 1% high and 3% (34 cases); dielectric constant κ 3% low and 37% (76 cases); Tauc gap 13% low and 23% (31 cases, and 1 with no value). Over amorphous materials of all sorts, they were 1% high and 2% for 50 bond lengths, and 1% high and 13% for 53 coordination numbers. No formation energy or thermal conductivity was compared.", "properties": {"density": {"bar": "met", "least_change_taken_as_resolved": "12%"}, "Young's modulus": {"bar": "missed, with an error in a change of 21% (23% among films), against a bar of 11% and 64% for predicting no change", "least_change_taken_as_resolved": "26%"}, "refractive index": {"bar": "missed, with an error in a change of 4.1% among films, against a bar of 3.5% and 19% for predicting no change", "least_change_taken_as_resolved": "7%"}, "dielectric constant κ": {"bar": "missed, with an error in a change of 37% (45% among films), against a bar of 15% and 90% for predicting no change", "least_change_taken_as_resolved": "57%"}, "Tauc gap": {"bar": "missed, with an error in a change of 23%, against a bar of 9% and 39% for predicting no change", "least_change_taken_as_resolved": "26%"}, "mean bond length": {"bar": "missed, with an error in a change of 2.7% among films, against a bar of 2% and 22% for predicting no change", "least_change_taken_as_resolved": "4%"}, "mean coordination number": {"bar": "missed, with an error in a change of 13% (15% among films), against a bar of 10% and 69% for predicting no change", "least_change_taken_as_resolved": "17%"}}}, "atoms_in_the_cell": {"Hf": 28, "O": 66, "Ti": 5}, "density_g_per_cm3": 8.851, "youngs_modulus_gpa": 168.488, "mean_coordination": 6.455, "mean_bond_length_angstrom": 2.082, "formation_energy_ev_per_atom": -3.68, "bulk_modulus_gpa": 143.957, "shear_modulus_gpa": 64.558, "failures": [], "structure_from_the_learned_potential": {"cubic_cell_side_angstrom": 10.586, "positions_angstrom": {"Hf": [[0.914, 10.41, 6.318], [6.447, 4.914, 8.815], [7.778, 7.442, 10.225], [9.398, 9.866, 9.468], [4.035, 7.184, 8.581], [3.804, 4.612, 3.196], [5.101, 1.398, 5.459], [6.573, 4.989, 1.393], [0.588, 2.967, 4.311], [0.105, 1.627, 1.208], [3.054, 4.438, 6.596], [2.024, 10.206, 9.053], [0.67, 3.11, 8.623], [8.071, 1.923, 6.944], [0.435, 6.965, 4.858], [8.136, 10.322, 2.198], [4.774, 2.222, 8.712], [9.317, 4.887, 6.276], [5.557, 8.045, 2.4], [7.879, 3.177, 3.68], [3.551, 8.711, 5.429], [2.619, 7.222, 0.979], [5.411, 1.948, 1.796], [2.86, 4.123, 0.047], [2.799, 0.085, 2.904], [0.745, 6.819, 8.764], [6.128, 6.155, 5.908], [6.203, 9.478, 7.447]], "O": [[7.262, 8.082, 6.479], [8.971, 8.839, 0.74], [6.418, 9.587, 1.293], [5.826, 3.741, 2.988], [6.755, 2.419, 5.381], [5.184, 10.024, 5.703], [0.018, 6.399, 6.873], [4.215, 8.994, 3.496], [5.933, 1.167, 10.389], [5.029, 3.875, 10.056], [4.308, 8.385, 0.779], [1.894, 8.933, 2.1], [7.572, 5.475, 7.267], [10.541, 5.007, 4.533], [1.178, 1.168, 8.0], [9.367, 3.426, 7.737], [2.364, 10.291, 4.825], [4.372, 1.363, 3.602], [4.484, 5.223, 5.077], [5.976, 6.878, 9.364], [0.935, 4.987, 9.482], [4.917, 5.26, 7.547], [2.343, 8.16, 9.462], [8.746, 1.002, 8.644], [9.732, 2.654, 2.776], [1.514, 2.576, 0.053], [2.494, 3.774, 4.5], [8.727, 0.799, 0.537], [4.105, 2.572, 6.695], [0.669, 7.339, 0.468], [9.12, 2.982, 5.312], [7.283, 7.012, 1.648], [1.532, 1.647, 2.734], [6.94, 2.936, 8.551], [2.942, 3.461, 8.644], [6.35, 6.99, 4.042], [7.446, 9.236, 9.144], [7.6, 4.978, 4.844], [2.371, 5.387, 1.876], [10.08, 7.365, 2.985], [2.36, 7.247, 4.762], [7.847, 8.985, 3.698], [4.862, 6.09, 2.052], [4.792, 9.177, 8.888], [2.615, 9.491, 7.141], [9.712, 2.923, 10.323], [7.731, 5.33, 10.309], [6.022, 0.961, 7.498], [0.382, 1.385, 5.372], [7.109, 1.309, 2.937], [3.645, 0.743, 9.409], [1.111, 3.84, 6.719], [2.531, 6.268, 7.538], [8.219, 4.916, 2.533], [4.851, 7.716, 6.708], [0.206, 9.381, 8.111], [3.803, 3.227, 1.644], [9.412, 7.44, 9.168], [7.12, 3.029, 0.962], [0.593, 10.47, 10.537], [10.425, 8.955, 5.378], [4.04, 0.386, 1.306], [8.2, 10.534, 6.257], [10.143, 10.343, 2.452], [8.895, 6.963, 5.15], [3.432, 6.012, 10.144]], "Ti": [[8.516, 8.922, 5.41], [8.138, 6.519, 3.526], [0.056, 8.586, 1.743], [8.089, 2.255, 10.103], [5.02, 10.092, 10.554]]}}, "structure_relaxed_by_dft": {"cubic_cell_side_angstrom": 10.569, "positions_angstrom": {"Hf": [[0.917, 10.385, 6.315], [6.426, 4.908, 8.799], [7.757, 7.445, 10.216], [9.39, 9.846, 9.46], [4.029, 7.185, 8.561], [3.785, 4.6, 3.196], [5.078, 1.388, 5.449], [6.535, 4.99, 1.388], [0.57, 2.958, 4.319], [0.106, 1.63, 1.211], [3.042, 4.435, 6.583], [2.04, 10.185, 9.051], [0.661, 3.096, 8.606], [8.051, 1.917, 6.932], [0.432, 6.95, 4.863], [8.137, 10.307, 2.204], [4.763, 2.224, 8.688], [9.305, 4.874, 6.273], [5.572, 8.047, 2.418], [7.857, 3.168, 3.671], [3.547, 8.691, 5.428], [2.648, 7.216, 0.985], [5.398, 1.95, 1.78], [2.844, 4.125, 0.043], [2.807, 0.093, 2.909], [0.749, 6.821, 8.758], [6.125, 6.13, 5.892], [6.206, 9.466, 7.427]], "O": [[7.25, 8.045, 6.468], [8.964, 8.826, 0.75], [6.436, 9.564, 1.286], [5.811, 3.745, 2.979], [6.742, 2.392, 5.36], [5.181, 9.996, 5.683], [0.01, 6.392, 6.868], [4.2, 8.976, 3.491], [5.948, 1.166, 10.363], [5.014, 3.872, 10.039], [4.335, 8.375, 0.766], [1.907, 8.93, 2.087], [7.558, 5.449, 7.254], [10.511, 5.002, 4.516], [1.191, 1.158, 7.983], [9.345, 3.405, 7.728], [2.382, 10.3, 4.837], [4.363, 1.383, 3.589], [4.477, 5.211, 5.069], [5.964, 6.877, 9.329], [0.93, 4.978, 9.453], [4.899, 5.258, 7.535], [2.347, 8.149, 9.468], [8.739, 0.992, 8.622], [9.707, 2.649, 2.771], [1.508, 2.57, 0.046], [2.481, 3.76, 4.499], [8.716, 0.795, 0.541], [4.105, 2.584, 6.682], [0.679, 7.324, 0.477], [9.101, 2.978, 5.303], [7.267, 6.999, 1.648], [1.529, 1.647, 2.73], [6.924, 2.929, 8.531], [2.927, 3.464, 8.617], [6.352, 6.964, 4.034], [7.418, 9.235, 9.14], [7.596, 4.959, 4.832], [2.36, 5.372, 1.866], [10.058, 7.357, 2.991], [2.36, 7.22, 4.735], [7.812, 8.967, 3.695], [4.828, 6.108, 2.055], [4.774, 9.183, 8.859], [2.62, 9.455, 7.14], [9.689, 2.912, 10.301], [7.703, 5.342, 10.294], [6.007, 0.962, 7.477], [0.34, 1.356, 5.359], [7.092, 1.31, 2.915], [3.646, 0.756, 9.413], [1.089, 3.827, 6.693], [2.517, 6.275, 7.517], [8.196, 4.897, 2.515], [4.852, 7.703, 6.691], [0.231, 9.352, 8.109], [3.799, 3.229, 1.631], [9.395, 7.467, 9.156], [7.102, 3.037, 0.954], [0.593, 10.455, 10.523], [10.407, 8.925, 5.38], [4.06, 0.372, 1.312], [8.157, 10.491, 6.267], [10.14, 10.327, 2.455], [8.872, 6.937, 5.145], [3.428, 6.007, 10.119]], "Ti": [[8.495, 8.89, 5.406], [8.146, 6.49, 3.504], [0.068, 8.568, 1.738], [8.065, 2.24, 10.087], [5.041, 10.068, 10.529]]}}, "run_times": ["melt and quench on the learned potential PET-MAD-S 1.6 (with VASP's single points, to correct its pressure), 6 runs (99 atoms): 3,629 to 7,085 s each on 4 vCPUs (AMD EPYC, Intel Xeon).", "r²SCAN+rVV10 relaxation in VASP, 6 runs (99 atoms): 315 to 1,862 s each on 16 vCPUs (AMD EPYC, Intel Xeon).", "r²SCAN response to a field in VASP, 4 runs (99 atoms): 804 to 1,832 s each on 16 vCPUs (AMD EPYC, Intel Xeon).", "r²SCAN+rVV10 force constants in VASP, 4 runs (99 atoms): 613 to 1,265 s each on 16 vCPUs (AMD EPYC, Intel Xeon).", "r²SCAN+rVV10 elastic constants in VASP, 6 runs (99 atoms): 1,036 to 2,099 s each on 16 vCPUs (AMD EPYC, Intel Xeon).", "HSE06 levels in VASP, 4 runs (99 atoms): 167 to 254 s each on 16 vCPUs (AMD EPYC, Intel Xeon).", "r²SCAN optical spectrum in VASP, 4 runs (99 atoms): 536 to 884 s each on 16 vCPUs (AMD EPYC, Intel Xeon)."]}